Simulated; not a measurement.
{"material": "PdGe on Cd₂SeTe(110)", "family": "semiconductors under one contact", "design": {"semiconductor": "Cd2SeTe", "face": "(110)", "contact": "PdGe"}, "name": "PdGe on Cd₂SeTe(110)", "semiconductor": "Cd2SeTe", "semiconductor_face": "(110)", "contact": "PdGe", "contact_structure": "MnP type", "contact_space_group": "Pnma", "spin": "none, so any magnetic order is left out", "terminating_element": null, "segregated_element": null, "method": "Periodic cells of alternating semiconductor and contact, each with two interfaces and its own orientation of the contact, which takes the strain. The learned potential PET-MAD chose each cell's endings and arrangement. Our DFT code then relaxed all but the semiconductor's middle in r²SCAN (PAW, 480 eV). A barrier joins r²SCAN's Fermi level to the bulk's HSE06 band edges through the electrostatic potential in that middle, with spin–orbit coupling in the valence edge. It and the interface energy are means of the cell's two interfaces. The interface energy is against the bulk semiconductor and the strained contact, whose strain energy is the learned potential's, at the chemical potentials given, which are in the middle of any range that is left free, and against the pure element for any added atoms. That with no reservoir has each cell at the potentials that favour it least, of those that the two crystals allow with the difference between the two mixed elements held as given. A relaxation has settled once its forces are under 0.12 eV/Å and the next step promises under 0.03 eV, or once they are under 0.35 eV/Å and two steps have gained under 0.03 eV.", "check_against_measurements": {"summary": "The calculated electron barriers were compared with 84 published values, for cleanly laid metals and a few silicides on 16 semiconductors, and their difference between two semiconductors under one contact was 0.42 eV off (root mean square), or 0.38 eV without two partly finished cases. Diamond, SiC, GaN and ZnO were then set aside, as their barriers had been 0.6 to 1.2 eV off in separate checks of changing the contact, and on the other eleven it was 0.30 eV off, against 0.58 eV for predicting none, with barriers that were 0.16 eV too low on average, and nearly 0.4 eV on ZnS, ZnTe and CdTe. The difference between two contacts on one III–V crystal was worse than predicting none, and so was that between two nitrides or other such compounds on Si or Ge. On Ge, counting a later comparison, six of the seven contacts that were calculated under 0.35 eV measure 0.49 to 0.60. The ordered alloys, InAs, GaSb, AlSb, AlP, BP, BAs, BeTe, CdSe, the polar faces of CdS, compound contacts on any of these but Si and Ge, hole barriers, interface energies and the effect of changing the face are unchecked.", "properties": {"electron barrier": {"bar": "missed, with an error in a change of 0.42 eV, against a bar of 0.40 and 1.50 for predicting no change, once two partly finished cases are counted", "least_change_taken_as_resolved": "0.45 eV"}}, "failed": {"a barrier's change between two contacts on one III–V crystal": "an error in a change of 0.22 eV, against a bar of 0.40 and 0.17 for predicting no change", "a barrier's change between two nitrides or other such compounds on Si or Ge": "an error in a change of 0.36 eV, against a bar of 0.40 and 0.26 for predicting no change"}}, "notes": ["every interface is clean and at 0 K; the search lets the outer 3 to 4 Å of each crystal mix, which for a reactive metal can take up most or all of the contact, as that may be only 11 Å thick", "the search is short and can miss the lowest arrangement, and the barriers have no image lowering or band bending", "the k-mesh is shifted to leave out the zone's centre, so states at a band's very edge aren't sampled; a negative barrier means that the Fermi level lies in the band, and its size is rough", "VASP supplied the band edges' small steps from the k-mesh to the true extrema, and the spin–orbit shift", "the two mixed elements' chemical potentials differ as the energies of formation of CdSe and CdTe do, or as nearly as the contact allows", "Cd₂SeTe is an ordered crystal, which stands for the alloy with equal parts", "a parent compound's calculated gap is 0.2 to 0.4 eV too narrow, so this crystal's is probably narrower than the real alloy's"], "caution": "Some of these results are doubtful; see the notes after them.", "electron_barrier_eV": -0.11, "hole_barrier_eV": 1.2, "hse06_band_gap_eV": 1.1, "interface_energy_J_per_m2": 0.62, "interface_energy_with_no_reservoir_J_per_m2": 0.9, "values_are": "means over the cells", "cells_without_a_result": 0, "barrier_standard_error_eV": 0.11, "barrier_standard_error_is": "from these cells' scatter", "chemical_potentials_against_the_elements_eV": {"Cd": -0.55, "Se": -0.95, "Te": -0.55, "Pd": -0.42, "Ge": -0.42}, "cells": [{"contact_face": "(100)", "contact_strains_percent": [1.2, 0.7], "area_angstrom2": 113.9, "formula": "Cd52Ge50Pd60Se24Te28", "electron_barrier_eV": -0.21, "hole_barrier_eV": 1.31, "interface_energy_J_per_m2": 0.63, "k_mesh": [4, 2, 1], "largest_force_eV_per_angstrom": 0.052, "relaxation_settled": true, "thickest_mixed_layer_angstrom": 0.0, "contact_atoms": 110, "contact_atoms_over_3.6_angstrom_from_the_semiconductors": 80, "structure_from_the_learned_potential": {"lattice_angstrom": [[0.0, 6.324, 0.0], [-18.003, 0.0, 0.0], [-8.065, 3.143, 44.972]], "species": ["Pd", "Pd", "Pd", "Pd", "Pd", "Pd", "Pd", "Pd", "Pd", "Pd", "Ge", "Ge", "Ge", "Ge", "Ge", "Ge", "Ge", "Ge", "Ge", "Ge", "Pd", "Pd", "Pd", "Pd", "Pd", "Pd", "Pd", "Pd", "Pd", "Pd", "Cd", "Cd", "Cd", "Cd", "Te", "Te", "Te", "Te", "Cd", "Se", "Cd", "Se", "Se", "Se", "Cd", "Cd", "Te", "Cd", "Te", "Te", "Te", "Cd", "Cd", "Cd", "Se", "Cd", "Se", "Cd", "Se", "Cd", "Se", "Cd", "Cd", "Te", "Cd", "Te", "Cd", "Te", "Cd", "Te", "Se", "Cd", "Se", "Cd", "Se", "Cd", "Se", "Cd", "Cd", "Te", "Cd", "Te", "Cd", "Te", "Cd", "Te", "Se", "Cd", "Se", "Cd", "Se", "Cd", "Se", "Cd", "Cd", "Te", "Cd", "Te", "Cd", "Te", "Cd", "Te", "Se", "Cd", "Se", "Cd", "Se", "Cd", "Se", "Cd", "Cd", "Cd", "Cd", "Te", "Te", "Te", "Cd", "Te", "Cd", "Cd", "Se", "Se", "Cd", "Se", "Se", "Cd", "Te", "Te", "Te", "Te", "Cd", "Cd", "Cd", "Cd", "Pd", "Pd", "Pd", "Pd", "Pd", "Pd", "Pd", "Pd", "Pd", "Pd", "Ge", "Ge", "Ge", "Ge", "Ge", "Ge", "Ge", "Ge", "Ge", "Ge", "Pd", "Pd", "Pd", "Pd", "Pd", "Pd", "Pd", "Pd", "Pd", "Pd", "Ge", "Ge", "Ge", "Ge", "Ge", "Ge", "Ge", "Ge", "Ge", "Ge", "Pd", "Pd", "Pd", "Pd", "Pd", "Pd", "Pd", "Pd", "Pd", "Pd", "Ge", "Ge", "Ge", "Ge", "Ge", "Ge", "Ge", "Ge", "Ge", "Ge", "Pd", "Pd", "Pd", "Pd", "Pd", "Pd", "Pd", "Pd", "Pd", "Pd", "Ge", "Ge", "Ge", "Ge", "Ge", "Ge", "Ge", "Ge", "Ge", "Ge"], "cartesian_positions_angstrom": [[-5.354, 6.219, -18.296], [-12.467, 6.234, -18.272], [-1.688, 6.197, -18.216], [-16.168, 6.204, -18.209], [-8.927, 6.218, -18.242], [-14.296, 3.791, -18.176], [-3.532, 3.781, -18.19], [-7.139, 3.798, -18.204], [-10.676, 3.802, -18.185], [-17.924, 3.728, -18.102], [-14.311, 1.356, -17.185], [-3.54, 1.352, -17.194], [-7.139, 1.36, -17.178], [-10.684, 1.379, -17.145], [-17.936, 1.263, -16.957], [-1.74, 4.461, -16.334], [-16.108, 4.471, -16.331], [-5.373, 4.598, -16.348], [-12.443, 4.609, -16.33], [-8.882, 4.584, -16.314], [-12.55, 0.717, -15.578], [-5.294, 0.688, -15.584], [-15.983, 0.462, -15.464], [-1.9, 0.447, -15.467], [-8.897, 0.793, -15.481], [-14.214, 3.167, -15.408], [-3.625, 3.143, -15.411], [-7.084, 3.083, -15.423], [-10.692, 3.142, -15.385], [-17.921, 3.115, -15.24], [-17.943, 5.623, -13.838], [-14.038, 5.539, -13.818], [-3.846, 5.509, -13.815], [-9.4, 5.09, -13.642], [-15.873, 2.229, -13.528], [-1.96, 2.213, -13.53], [-6.891, 1.135, -13.513], [-11.099, 1.283, -13.443], [-6.643, 3.193, -11.519], [-4.481, 4.795, -11.313], [-11.389, 3.182, -11.274], [-13.516, 4.816, -11.278], [-18.003, 4.985, -11.199], [-9.005, 4.48, -11.15], [-15.813, 3.501, -10.95], [-2.192, 3.483, -10.957], [-6.763, 1.617, -9.123], [-8.961, 6.191, -9.047], [-11.223, 1.552, -9.0], [-15.713, 1.608, -8.946], [-2.303, 1.597, -8.948], [-4.576, 6.227, -9.003], [-13.458, 6.23, -8.963], [-0.004, 0.027, -8.876], [-13.484, 4.736, -6.752], [-15.742, 3.307, -6.693], [-8.986, 4.752, -6.772], [-11.215, 3.263, -6.747], [-4.537, 4.752, -6.77], [-6.769, 3.218, -6.785], [-0.01, 4.743, -6.748], [-2.289, 3.308, -6.7], [-13.502, 6.213, -4.5], [-15.753, 1.58, -4.5], [-9.002, 6.213, -4.5], [-11.252, 1.58, -4.5], [-4.501, 6.213, -4.5], [-6.751, 1.58, -4.5], [0.0, 6.213, -4.5], [-2.25, 1.58, -4.5], [-13.502, 4.744, -2.25], [-15.753, 3.273, -2.25], [-9.002, 4.744, -2.25], [-11.252, 3.273, -2.25], [-4.501, 4.744, -2.25], [-6.751, 3.273, -2.25], [0.0, 4.744, -2.25], [-2.25, 3.273, -2.25], [-13.502, 6.213, 0.0], [-15.753, 1.58, 0.0], [-9.002, 6.213, 0.0], [-11.252, 1.58, 0.0], [-4.501, 6.213, 0.0], [-6.751, 1.58, 0.0], [0.0, 6.213, 0.0], [-2.25, 1.58, 0.0], [-13.502, 4.744, 2.25], [-15.753, 3.273, 2.25], [-9.002, 4.744, 2.25], [-11.252, 3.273, 2.25], [-4.501, 4.744, 2.25], [-6.751, 3.273, 2.25], [0.0, 4.744, 2.25], [-2.25, 3.273, 2.25], [-13.502, 6.213, 4.5], [-15.753, 1.58, 4.5], [-9.002, 6.213, 4.5], [-11.252, 1.58, 4.5], [-4.501, 6.213, 4.5], [-6.751, 1.58, 4.5], [0.0, 6.213, 4.5], [-2.25, 1.58, 4.5], [-13.509, 4.739, 6.746], [-15.791, 3.304, 6.706], [-8.978, 4.734, 6.749], [-11.237, 3.305, 6.696], [-4.476, 4.753, 6.771], [-6.706, 3.268, 6.745], [-0.034, 4.752, 6.771], [-2.262, 3.212, 6.792], [-13.499, 0.026, 8.871], [-8.951, 6.232, 8.957], [-0.074, 6.22, 9.011], [-15.802, 1.59, 8.949], [-6.713, 1.55, 8.99], [-11.205, 1.607, 8.945], [-4.445, 6.197, 9.045], [-2.25, 1.624, 9.136], [-11.298, 3.505, 10.945], [-15.683, 3.481, 10.952], [-4.492, 4.487, 11.148], [-13.49, 4.981, 11.194], [-6.872, 3.189, 11.253], [-9.001, 4.818, 11.269], [-17.971, 4.786, 11.318], [-2.141, 3.195, 11.55], [-6.593, 1.292, 13.421], [-2.364, 1.115, 13.514], [-15.424, 2.2, 13.523], [-11.322, 2.212, 13.518], [-4.944, 5.107, 13.631], [-17.292, 5.505, 13.813], [-9.514, 5.534, 13.817], [-13.403, 5.595, 13.838], [-13.372, 3.088, 15.239], [-6.158, 3.135, 15.374], [-17.078, 3.13, 15.408], [-2.547, 3.07, 15.422], [-9.675, 3.153, 15.406], [-4.357, 0.786, 15.474], [-11.455, 0.455, 15.462], [-15.348, 0.441, 15.464], [-0.756, 0.68, 15.576], [-8.009, 0.707, 15.574], [-4.347, 4.576, 16.296], [-0.831, 4.583, 16.338], [-7.908, 4.597, 16.324], [-15.191, 4.448, 16.325], [-11.566, 4.458, 16.324], [-13.391, 1.244, 16.967], [-6.146, 1.371, 17.138], [-2.606, 1.344, 17.175], [-9.768, 1.34, 17.18], [-17.004, 1.338, 17.187], [-13.376, 3.711, 18.095], [-6.15, 3.787, 18.178], [-2.614, 3.788, 18.193], [-16.996, 3.771, 18.177], [-9.753, 3.774, 18.174], [-4.401, 6.2, 18.232], [-11.609, 6.183, 18.205], [-15.154, 6.18, 18.207], [-7.928, 6.215, 18.266], [-0.816, 6.203, 18.282], [-4.392, 2.345, 19.29], [-7.959, 2.353, 19.274], [-11.572, 2.317, 19.223], [-15.175, 2.317, 19.223], [-0.798, 2.364, 19.284], [-2.601, 5.492, 20.013], [-6.178, 5.482, 20.015], [-9.775, 5.492, 19.968], [-13.374, 5.448, 19.942], [-16.979, 5.497, 19.973], [-2.599, 3.048, 21.056], [-6.187, 3.044, 21.066], [-9.789, 3.036, 21.032], [-13.368, 3.031, 21.01], [-16.962, 3.046, 21.022], [-4.391, 0.621, 21.085], [-7.982, 0.618, 21.082], [-11.578, 0.603, 21.045], [-15.16, 0.607, 21.04], [-0.786, 0.623, 21.075], [-4.396, 4.498, 22.149], [-7.996, 4.491, 22.128], [-11.575, 4.488, 22.104], [-15.162, 4.489, 22.088], [-0.775, 4.492, 22.104], [-2.594, 1.332, 22.867], [-6.198, 1.331, 22.881], [-9.782, 1.327, 22.85], [-13.364, 1.322, 22.836], [-16.972, 1.329, 22.822], [-2.581, 3.788, 23.898], [-6.197, 3.774, 23.929], [-9.779, 3.765, 23.911], [-13.371, 3.776, 23.873], [-16.976, 3.781, 23.881], [-4.402, 6.211, 23.953], [-7.993, 6.195, 23.954], [-11.562, 6.195, 23.922], [-15.179, 6.201, 23.9], [-0.771, 6.21, 23.914], [-4.386, 2.339, 25.01], [-7.99, 2.284, 25.02], [-11.579, 2.319, 24.985], [-15.189, 2.319, 24.943], [-0.768, 2.324, 24.956], [-2.558, 5.522, 25.698], [-6.185, 5.482, 25.75], [-9.782, 5.469, 25.74], [-13.392, 5.512, 25.673], [-16.98, 5.503, 25.675]]}, "structure_relaxed_in_r2scan": {"lattice_angstrom": [[0.0, 6.324, 0.0], [-18.003, 0.0, 0.0], [-8.066, 3.146, 44.945]], "species": ["Pd", "Pd", "Pd", "Pd", "Pd", "Pd", "Pd", "Pd", "Pd", "Pd", "Ge", "Ge", "Ge", "Ge", "Ge", "Ge", "Ge", "Ge", "Ge", "Ge", "Pd", "Pd", "Pd", "Pd", "Pd", "Pd", "Pd", "Pd", "Pd", "Pd", "Cd", "Cd", "Cd", "Cd", "Te", "Te", "Te", "Te", "Cd", "Se", "Cd", "Se", "Se", "Se", "Cd", "Cd", "Te", "Cd", "Te", "Te", "Te", "Cd", "Cd", "Cd", "Se", "Cd", "Se", "Cd", "Se", "Cd", "Se", "Cd", "Cd", "Te", "Cd", "Te", "Cd", "Te", "Cd", "Te", "Se", "Cd", "Se", "Cd", "Se", "Cd", "Se", "Cd", "Cd", "Te", "Cd", "Te", "Cd", "Te", "Cd", "Te", "Se", "Cd", "Se", "Cd", "Se", "Cd", "Se", "Cd", "Cd", "Te", "Cd", "Te", "Cd", "Te", "Cd", "Te", "Se", "Cd", "Se", "Cd", "Se", "Cd", "Se", "Cd", "Cd", "Cd", "Cd", "Te", "Te", "Te", "Cd", "Te", "Cd", "Cd", "Se", "Se", "Cd", "Se", "Se", "Cd", "Te", "Te", "Te", "Te", "Cd", "Cd", "Cd", "Cd", "Pd", "Pd", "Pd", "Pd", "Pd", "Pd", "Pd", "Pd", "Pd", "Pd", "Ge", "Ge", "Ge", "Ge", "Ge", "Ge", "Ge", "Ge", "Ge", "Ge", "Pd", "Pd", "Pd", "Pd", "Pd", "Pd", "Pd", "Pd", "Pd", "Pd", "Ge", "Ge", "Ge", "Ge", "Ge", "Ge", "Ge", "Ge", "Ge", "Ge", "Pd", "Pd", "Pd", "Pd", "Pd", "Pd", "Pd", "Pd", "Pd", "Pd", "Ge", "Ge", "Ge", "Ge", "Ge", "Ge", "Ge", "Ge", "Ge", "Ge", "Pd", "Pd", "Pd", "Pd", "Pd", "Pd", "Pd", "Pd", "Pd", "Pd", "Ge", "Ge", "Ge", "Ge", "Ge", "Ge", "Ge", "Ge", "Ge", "Ge"], "cartesian_positions_angstrom": [[-5.32, 6.208, -18.271], [-12.483, 6.212, -18.236], [-1.679, 6.174, -18.199], [-16.163, 6.179, -18.195], [-8.925, 6.227, -18.222], [-14.295, 3.769, -18.156], [-3.51, 3.77, -18.172], [-7.124, 3.793, -18.191], [-10.679, 3.791, -18.159], [-17.932, 3.702, -18.072], [-14.326, 1.348, -17.184], [-3.511, 1.352, -17.202], [-7.12, 1.357, -17.176], [-10.692, 1.374, -17.126], [-17.933, 1.248, -16.956], [-1.724, 4.464, -16.293], [-16.11, 4.475, -16.301], [-5.361, 4.601, -16.335], [-12.438, 4.607, -16.286], [-8.869, 4.6, -16.297], [-12.562, 0.711, -15.565], [-5.272, 0.693, -15.576], [-15.975, 0.477, -15.462], [-1.909, 0.459, -15.457], [-8.874, 0.788, -15.469], [-14.222, 3.147, -15.403], [-3.618, 3.129, -15.406], [-7.086, 3.091, -15.424], [-10.667, 3.146, -15.377], [-17.907, 3.082, -15.233], [-17.943, 5.581, -13.908], [-14.077, 5.515, -13.845], [-3.801, 5.487, -13.841], [-9.419, 5.114, -13.649], [-15.863, 2.17, -13.513], [-1.954, 2.178, -13.526], [-6.875, 1.173, -13.523], [-11.125, 1.322, -13.434], [-6.652, 3.192, -11.532], [-4.481, 4.79, -11.299], [-11.41, 3.182, -11.299], [-13.531, 4.821, -11.26], [-18.008, 4.984, -11.194], [-9.019, 4.486, -11.138], [-15.824, 3.509, -10.975], [-2.191, 3.486, -10.983], [-6.764, 1.618, -9.111], [-8.971, 6.194, -9.072], [-11.232, 1.561, -8.991], [-15.719, 1.607, -8.948], [-2.304, 1.595, -8.95], [-4.576, 6.215, -9.021], [-13.464, 6.221, -8.976], [-0.007, 0.007, -8.892], [-13.483, 4.741, -6.737], [-15.741, 3.308, -6.715], [-8.985, 4.762, -6.764], [-11.215, 3.277, -6.758], [-4.536, 4.755, -6.758], [-6.771, 3.234, -6.798], [-0.009, 4.745, -6.732], [-2.289, 3.309, -6.722], [-13.502, 6.213, -4.5], [-15.753, 1.58, -4.5], [-9.002, 6.213, -4.5], [-11.252, 1.58, -4.5], [-4.501, 6.213, -4.5], [-6.751, 1.58, -4.5], [0.0, 6.213, -4.5], [-2.25, 1.58, -4.5], [-13.502, 4.744, -2.25], [-15.753, 3.273, -2.25], [-9.002, 4.744, -2.25], [-11.252, 3.273, -2.25], [-4.501, 4.744, -2.25], [-6.751, 3.273, -2.25], [0.0, 4.744, -2.25], [-2.25, 3.273, -2.25], [-13.502, 6.213, 0.0], [-15.753, 1.58, 0.0], [-9.002, 6.213, 0.0], [-11.252, 1.58, 0.0], [-4.501, 6.213, 0.0], [-6.751, 1.58, 0.0], [0.0, 6.213, 0.0], [-2.25, 1.58, 0.0], [-13.502, 4.744, 2.25], [-15.753, 3.273, 2.25], [-9.002, 4.744, 2.25], [-11.252, 3.273, 2.25], [-4.501, 4.744, 2.25], [-6.751, 3.273, 2.25], [0.0, 4.744, 2.25], [-2.25, 3.273, 2.25], [-13.502, 6.213, 4.5], [-15.753, 1.58, 4.5], [-9.002, 6.213, 4.5], [-11.252, 1.58, 4.5], [-4.501, 6.213, 4.5], [-6.751, 1.58, 4.5], [0.0, 6.213, 4.5], [-2.25, 1.58, 4.5], [-13.509, 4.744, 6.732], [-15.789, 3.308, 6.724], [-8.978, 4.74, 6.737], [-11.237, 3.308, 6.716], [-4.478, 4.763, 6.766], [-6.708, 3.28, 6.757], [-0.032, 4.756, 6.761], [-2.264, 3.23, 6.801], [-13.502, 0.007, 8.891], [-8.958, 6.223, 8.973], [-0.068, 6.211, 9.03], [-15.8, 1.592, 8.953], [-6.721, 1.558, 8.986], [-11.212, 1.608, 8.95], [-4.457, 6.194, 9.076], [-2.252, 1.621, 9.12], [-11.313, 3.508, 10.978], [-15.683, 3.481, 10.988], [-4.509, 4.492, 11.147], [-13.497, 4.981, 11.194], [-6.899, 3.186, 11.284], [-9.019, 4.822, 11.258], [-17.97, 4.789, 11.311], [-2.143, 3.194, 11.546], [-6.613, 1.338, 13.432], [-2.351, 1.168, 13.532], [-15.429, 2.168, 13.529], [-11.326, 2.157, 13.512], [-4.942, 5.12, 13.658], [-17.263, 5.482, 13.85], [-9.541, 5.51, 13.85], [-13.4, 5.562, 13.908], [-13.374, 3.063, 15.236], [-6.137, 3.134, 15.391], [-17.086, 3.119, 15.417], [-2.558, 3.081, 15.434], [-9.685, 3.135, 15.399], [-4.345, 0.776, 15.479], [-11.444, 0.466, 15.465], [-15.363, 0.45, 15.461], [-0.746, 0.681, 15.583], [-8.022, 0.698, 15.576], [-4.342, 4.592, 16.302], [-0.831, 4.591, 16.34], [-7.908, 4.593, 16.3], [-15.186, 4.451, 16.299], [-11.569, 4.461, 16.297], [-13.39, 1.238, 16.968], [-6.159, 1.359, 17.139], [-2.595, 1.348, 17.186], [-9.792, 1.338, 17.19], [-16.975, 1.331, 17.2], [-13.369, 3.688, 18.075], [-6.155, 3.773, 18.176], [-2.604, 3.785, 18.198], [-16.986, 3.752, 18.174], [-9.763, 3.756, 18.166], [-4.397, 6.212, 18.235], [-11.618, 6.162, 18.202], [-15.133, 6.158, 18.199], [-7.955, 6.197, 18.248], [-0.794, 6.2, 18.276], [-4.385, 2.348, 19.299], [-7.966, 2.347, 19.257], [-11.579, 2.315, 19.235], [-15.16, 2.314, 19.23], [-0.787, 2.368, 19.274], [-2.594, 5.495, 20.005], [-6.184, 5.485, 19.993], [-9.776, 5.488, 19.956], [-13.374, 5.456, 19.937], [-16.972, 5.496, 19.963], [-2.582, 3.053, 21.049], [-6.194, 3.051, 21.047], [-9.77, 3.046, 21.025], [-13.373, 3.042, 21.006], [-16.964, 3.053, 21.016], [-4.394, 0.616, 21.082], [-7.981, 0.612, 21.058], [-11.562, 0.607, 21.039], [-15.177, 0.614, 21.039], [-0.778, 0.623, 21.055], [-4.388, 4.493, 22.145], [-7.987, 4.493, 22.141], [-11.575, 4.486, 22.108], [-15.161, 4.492, 22.096], [-0.772, 4.496, 22.117], [-2.588, 1.335, 22.85], [-6.193, 1.333, 22.86], [-9.774, 1.325, 22.834], [-13.367, 1.325, 22.808], [-16.972, 1.33, 22.819], [-2.582, 3.787, 23.91], [-6.174, 3.775, 23.921], [-9.789, 3.767, 23.902], [-13.376, 3.77, 23.887], [-16.967, 3.78, 23.88], [-4.388, 6.217, 23.951], [-7.98, 6.205, 23.947], [-11.574, 6.205, 23.915], [-15.166, 6.21, 23.903], [-0.778, 6.215, 23.919], [-4.378, 2.335, 25.009], [-7.984, 2.294, 25.015], [-11.572, 2.321, 24.976], [-15.182, 2.322, 24.951], [-0.771, 2.329, 24.965], [-2.556, 5.52, 25.7], [-6.193, 5.48, 25.732], [-9.772, 5.467, 25.712], [-13.376, 5.515, 25.677], [-16.978, 5.509, 25.662]]}}, {"contact_face": "(100)", "contact_strains_percent": [0.7, -5.1], "area_angstrom2": 85.4, "formula": "Cd39Ge40Pd48Se18Te21", "electron_barrier_eV": -0.23, "hole_barrier_eV": 1.32, "interface_energy_J_per_m2": 0.59, "k_mesh": [4, 2, 1], "largest_force_eV_per_angstrom": 0.054, "relaxation_settled": true, "thickest_mixed_layer_angstrom": 0.0, "contact_atoms": 88, "contact_atoms_over_3.6_angstrom_from_the_semiconductors": 64, "structure_from_the_learned_potential": {"lattice_angstrom": [[0.0, 6.324, 0.0], [-13.502, 0.0, 0.0], [-6.735, -2.838, 45.551]], "species": ["Pd", "Pd", "Pd", "Pd", "Pd", "Pd", "Pd", "Pd", "Ge", "Ge", "Ge", "Ge", "Ge", "Ge", "Ge", "Ge", "Pd", "Pd", "Pd", "Pd", "Pd", "Pd", "Pd", "Pd", "Cd", "Cd", "Cd", "Te", "Te", "Te", "Cd", "Se", "Se", "Se", "Cd", "Cd", "Te", "Cd", "Cd", "Te", "Te", "Cd", "Se", "Cd", "Se", "Cd", "Se", "Cd", "Cd", "Te", "Cd", "Te", "Cd", "Te", "Se", "Cd", "Se", "Cd", "Se", "Cd", "Cd", "Te", "Cd", "Te", "Cd", "Te", "Se", "Cd", "Se", "Cd", "Se", "Cd", "Cd", "Te", "Cd", "Te", "Cd", "Te", "Se", "Cd", "Se", "Cd", "Se", "Cd", "Cd", "Cd", "Te", "Cd", "Te", "Te", "Cd", "Se", "Se", "Se", "Cd", "Cd", "Te", "Te", "Te", "Cd", "Cd", "Cd", "Pd", "Pd", "Pd", "Pd", "Pd", "Pd", "Pd", "Pd", "Ge", "Ge", "Ge", "Ge", "Ge", "Ge", "Ge", "Ge", "Pd", "Pd", "Pd", "Pd", "Pd", "Pd", "Pd", "Pd", "Ge", "Ge", "Ge", "Ge", "Ge", "Ge", "Ge", "Ge", "Pd", "Pd", "Pd", "Pd", "Pd", "Pd", "Pd", "Pd", "Ge", "Ge", "Ge", "Ge", "Ge", "Ge", "Ge", "Ge", "Pd", "Pd", "Pd", "Pd", "Pd", "Pd", "Pd", "Pd", "Ge", "Ge", "Ge", "Ge", "Ge", "Ge", "Ge", "Ge"], "cartesian_positions_angstrom": [[-8.402, 6.011, -18.405], [-5.072, 6.009, -18.408], [-11.846, 5.983, -18.264], [-1.629, 5.981, -18.261], [-6.737, 3.618, -18.371], [-10.112, 3.595, -18.258], [-3.349, 3.592, -18.257], [0.015, 3.531, -18.132], [-6.735, 1.262, -17.336], [-10.073, 1.213, -17.232], [-3.399, 1.212, -17.232], [0.011, 1.13, -16.986], [-11.774, 4.324, -16.299], [-8.34, 4.461, -16.398], [-5.127, 4.459, -16.405], [-1.69, 4.318, -16.29], [-8.36, 0.497, -15.6], [-5.109, 0.493, -15.602], [-11.631, 0.319, -15.474], [-1.855, 0.309, -15.466], [-6.73, 2.873, -15.462], [-3.512, 2.945, -15.394], [-9.959, 2.949, -15.398], [0.028, 2.891, -15.182], [0.012, 5.423, -13.785], [-3.734, 5.332, -13.767], [-9.752, 5.349, -13.767], [-6.735, 0.999, -13.496], [-1.995, 1.959, -13.412], [-11.432, 1.936, -13.398], [-6.755, 3.231, -11.649], [-4.489, 4.707, -11.299], [-9.015, 4.706, -11.298], [-0.002, 4.879, -11.153], [-11.306, 3.405, -10.916], [-2.204, 3.4, -10.921], [-6.75, 1.682, -9.188], [-8.89, 6.217, -9.041], [-4.606, 6.219, -9.043], [-2.303, 1.535, -8.901], [-11.192, 1.536, -8.901], [0.005, 6.303, -8.854], [-8.962, 4.761, -6.783], [-11.205, 3.306, -6.697], [-4.544, 4.764, -6.784], [-6.752, 3.208, -6.789], [-0.003, 4.706, -6.725], [-2.302, 3.306, -6.696], [-9.002, 6.213, -4.5], [-11.252, 1.58, -4.5], [-4.501, 6.213, -4.5], [-6.751, 1.58, -4.5], [0.0, 6.213, -4.5], [-2.25, 1.58, -4.5], [-9.002, 4.744, -2.25], [-11.252, 3.273, -2.25], [-4.501, 4.744, -2.25], [-6.751, 3.273, -2.25], [0.0, 4.744, -2.25], [-2.25, 3.273, -2.25], [-9.002, 6.213, 0.0], [-11.252, 1.58, 0.0], [-4.501, 6.213, 0.0], [-6.751, 1.58, 0.0], [0.0, 6.213, 0.0], [-2.25, 1.58, 0.0], [-9.002, 4.744, 2.25], [-11.252, 3.273, 2.25], [-4.501, 4.744, 2.25], [-6.751, 3.273, 2.25], [0.0, 4.744, 2.25], [-2.25, 3.273, 2.25], [-9.002, 6.213, 4.5], [-11.252, 1.58, 4.5], [-4.501, 6.213, 4.5], [-6.751, 1.58, 4.5], [0.0, 6.213, 4.5], [-2.25, 1.58, 4.5], [-9.008, 4.726, 6.749], [-11.274, 3.261, 6.748], [-4.488, 4.725, 6.748], [-6.748, 3.277, 6.72], [0.004, 4.768, 6.768], [-2.218, 3.261, 6.747], [-4.428, 6.258, 8.927], [-9.051, 6.256, 8.932], [-6.74, 1.548, 8.956], [-13.488, 6.242, 9.021], [-2.227, 1.615, 9.041], [-11.251, 1.617, 9.044], [-6.735, 3.498, 10.899], [-13.489, 4.537, 11.118], [-4.487, 4.871, 11.262], [-8.988, 4.863, 11.262], [-2.359, 3.252, 11.346], [-11.121, 3.248, 11.357], [-2.002, 1.292, 13.423], [-11.454, 1.284, 13.43], [-6.722, 2.337, 13.529], [-13.505, 5.082, 13.654], [-8.612, 5.66, 13.8], [-4.84, 5.664, 13.806], [-1.611, 3.225, 15.377], [-11.82, 3.221, 15.381], [-8.457, 3.269, 15.401], [-4.983, 3.269, 15.402], [-13.467, 0.857, 15.521], [-6.728, 0.634, 15.524], [-10.066, 0.815, 15.613], [-3.368, 0.813, 15.614], [-10.16, 4.747, 16.353], [-3.278, 4.744, 16.352], [-13.467, 4.754, 16.404], [-6.72, 4.675, 16.408], [-11.806, 1.549, 17.236], [-1.631, 1.549, 17.234], [-5.042, 1.534, 17.231], [-8.399, 1.538, 17.238], [-11.795, 3.917, 18.304], [-1.645, 3.916, 18.301], [-8.431, 3.917, 18.274], [-5.009, 3.916, 18.273], [-13.471, 0.005, 18.377], [-6.72, 0.004, 18.346], [-3.324, 0.002, 18.367], [-10.119, 0.001, 18.37], [-3.342, 2.422, 19.434], [-6.719, 2.434, 19.412], [-10.099, 2.424, 19.437], [-13.473, 2.424, 19.472], [-1.664, 5.564, 20.198], [-5.037, 5.56, 20.159], [-8.403, 5.561, 20.16], [-11.777, 5.565, 20.2], [-1.682, 3.172, 21.309], [-5.044, 3.183, 21.283], [-8.393, 3.184, 21.284], [-11.76, 3.172, 21.31], [-3.371, 0.756, 21.305], [-6.718, 0.761, 21.289], [-10.064, 0.757, 21.307], [-13.471, 0.752, 21.328], [-3.381, 4.693, 22.41], [-6.719, 4.705, 22.404], [-10.06, 4.692, 22.409], [-13.472, 4.663, 22.414], [-1.696, 1.503, 23.176], [-5.065, 1.544, 23.171], [-8.374, 1.543, 23.172], [-11.744, 1.504, 23.176], [-1.72, 3.92, 24.248], [-5.081, 3.916, 24.296], [-8.359, 3.916, 24.293], [-11.718, 3.92, 24.249], [-3.423, 0.015, 24.295], [-6.718, 0.019, 24.305], [-10.018, 0.015, 24.294], [-13.47, 0.005, 24.255], [-3.395, 2.402, 25.417], [-6.722, 2.354, 25.48], [-10.046, 2.401, 25.417], [-13.472, 2.427, 25.306], [-1.687, 5.61, 26.086], [-5.064, 5.554, 26.209], [-8.374, 5.55, 26.207], [-11.752, 5.612, 26.088]]}, "structure_relaxed_in_r2scan": {"lattice_angstrom": [[0.0, 6.324, 0.0], [-13.502, 0.0, 0.0], [-6.735, -2.859, 45.542]], "species": ["Pd", "Pd", "Pd", "Pd", "Pd", "Pd", "Pd", "Pd", "Ge", "Ge", "Ge", "Ge", "Ge", "Ge", "Ge", "Ge", "Pd", "Pd", "Pd", "Pd", "Pd", "Pd", "Pd", "Pd", "Cd", "Cd", "Cd", "Te", "Te", "Te", "Cd", "Se", "Se", "Se", "Cd", "Cd", "Te", "Cd", "Cd", "Te", "Te", "Cd", "Se", "Cd", "Se", "Cd", "Se", "Cd", "Cd", "Te", "Cd", "Te", "Cd", "Te", "Se", "Cd", "Se", "Cd", "Se", "Cd", "Cd", "Te", "Cd", "Te", "Cd", "Te", "Se", "Cd", "Se", "Cd", "Se", "Cd", "Cd", "Te", "Cd", "Te", "Cd", "Te", "Se", "Cd", "Se", "Cd", "Se", "Cd", "Cd", "Cd", "Te", "Cd", "Te", "Te", "Cd", "Se", "Se", "Se", "Cd", "Cd", "Te", "Te", "Te", "Cd", "Cd", "Cd", "Pd", "Pd", "Pd", "Pd", "Pd", "Pd", "Pd", "Pd", "Ge", "Ge", "Ge", "Ge", "Ge", "Ge", "Ge", "Ge", "Pd", "Pd", "Pd", "Pd", "Pd", "Pd", "Pd", "Pd", "Ge", "Ge", "Ge", "Ge", "Ge", "Ge", "Ge", "Ge", "Pd", "Pd", "Pd", "Pd", "Pd", "Pd", "Pd", "Pd", "Ge", "Ge", "Ge", "Ge", "Ge", "Ge", "Ge", "Ge", "Pd", "Pd", "Pd", "Pd", "Pd", "Pd", "Pd", "Pd", "Ge", "Ge", "Ge", "Ge", "Ge", "Ge", "Ge", "Ge"], "cartesian_positions_angstrom": [[-8.398, 6.023, -18.396], [-5.072, 6.022, -18.396], [-11.855, 5.999, -18.248], [-1.616, 5.998, -18.248], [-6.735, 3.621, -18.344], [-10.127, 3.612, -18.236], [-3.341, 3.611, -18.235], [0.017, 3.533, -18.092], [-6.735, 1.272, -17.296], [-10.086, 1.227, -17.249], [-3.386, 1.227, -17.249], [0.014, 1.138, -16.964], [-11.765, 4.328, -16.282], [-8.335, 4.474, -16.411], [-5.134, 4.474, -16.412], [-1.7, 4.325, -16.278], [-8.382, 0.499, -15.59], [-5.089, 0.498, -15.589], [-11.597, 0.313, -15.444], [-1.881, 0.31, -15.442], [-6.734, 2.897, -15.424], [-3.545, 2.942, -15.393], [-9.927, 2.946, -15.392], [0.023, 2.888, -15.176], [0.013, 5.39, -13.846], [-3.72, 5.294, -13.79], [-9.756, 5.3, -13.789], [-6.737, 1.006, -13.506], [-2.006, 1.956, -13.433], [-11.448, 1.944, -13.425], [-6.747, 3.208, -11.667], [-4.488, 4.692, -11.274], [-9.009, 4.69, -11.272], [0.001, 4.872, -11.148], [-11.305, 3.393, -10.945], [-2.197, 3.39, -10.947], [-6.748, 1.675, -9.171], [-8.898, 6.207, -9.059], [-4.6, 6.207, -9.059], [-2.298, 1.528, -8.901], [-11.2, 1.528, -8.901], [0.002, 6.274, -8.875], [-8.962, 4.765, -6.768], [-11.203, 3.309, -6.721], [-4.54, 4.765, -6.768], [-6.751, 3.219, -6.806], [0.0, 4.707, -6.709], [-2.3, 3.309, -6.721], [-9.002, 6.213, -4.5], [-11.252, 1.58, -4.5], [-4.501, 6.213, -4.5], [-6.751, 1.58, -4.5], [0.0, 6.213, -4.5], [-2.25, 1.58, -4.5], [-9.002, 4.744, -2.25], [-11.252, 3.273, -2.25], [-4.501, 4.744, -2.25], [-6.751, 3.273, -2.25], [0.0, 4.744, -2.25], [-2.25, 3.273, -2.25], [-9.002, 6.213, 0.0], [-11.252, 1.58, 0.0], [-4.501, 6.213, 0.0], [-6.751, 1.58, 0.0], [0.0, 6.213, 0.0], [-2.25, 1.58, 0.0], [-9.002, 4.744, 2.25], [-11.252, 3.273, 2.25], [-4.501, 4.744, 2.25], [-6.751, 3.273, 2.25], [0.0, 4.744, 2.25], [-2.25, 3.273, 2.25], [-9.002, 6.213, 4.5], [-11.252, 1.58, 4.5], [-4.501, 6.213, 4.5], [-6.751, 1.58, 4.5], [0.0, 6.213, 4.5], [-2.25, 1.58, 4.5], [-9.006, 4.734, 6.736], [-11.273, 3.273, 6.761], [-4.487, 4.732, 6.734], [-6.747, 3.287, 6.734], [0.006, 4.776, 6.76], [-2.218, 3.275, 6.758], [-4.432, 6.246, 8.945], [-9.052, 6.244, 8.95], [-6.742, 1.547, 8.945], [-13.49, 6.243, 9.042], [-2.23, 1.619, 9.032], [-11.251, 1.622, 9.039], [-6.737, 3.488, 10.921], [-13.49, 4.535, 11.106], [-4.491, 4.873, 11.251], [-8.987, 4.866, 11.253], [-2.37, 3.252, 11.364], [-11.112, 3.248, 11.38], [-2.023, 1.316, 13.429], [-11.436, 1.3, 13.438], [-6.723, 2.334, 13.53], [-13.502, 5.102, 13.653], [-8.55, 5.618, 13.842], [-4.898, 5.624, 13.846], [-1.616, 3.221, 15.365], [-11.819, 3.218, 15.365], [-8.472, 3.251, 15.403], [-4.969, 3.251, 15.4], [-13.471, 0.838, 15.49], [-6.726, 0.636, 15.49], [-10.057, 0.788, 15.612], [-3.374, 0.786, 15.613], [-10.154, 4.733, 16.379], [-3.285, 4.73, 16.377], [-13.468, 4.749, 16.394], [-6.72, 4.679, 16.368], [-11.798, 1.546, 17.235], [-1.639, 1.546, 17.237], [-5.057, 1.534, 17.235], [-8.382, 1.536, 17.242], [-11.818, 3.909, 18.271], [-1.621, 3.91, 18.268], [-8.388, 3.908, 18.261], [-5.05, 3.906, 18.26], [-13.469, 0.017, 18.35], [-6.717, -0.007, 18.332], [-3.343, -0.008, 18.361], [-10.1, -0.008, 18.363], [-3.345, 2.435, 19.439], [-6.719, 2.424, 19.474], [-10.094, 2.436, 19.44], [-13.472, 2.42, 19.504], [-1.662, 5.558, 20.165], [-5.04, 5.574, 20.147], [-8.399, 5.575, 20.147], [-11.779, 5.558, 20.168], [-1.677, 3.181, 21.302], [-5.021, 3.196, 21.29], [-8.418, 3.196, 21.29], [-11.762, 3.181, 21.302], [-3.35, 0.747, 21.321], [-6.72, 0.763, 21.346], [-10.087, 0.746, 21.322], [-13.472, 0.734, 21.347], [-3.363, 4.698, 22.423], [-6.719, 4.699, 22.407], [-10.076, 4.698, 22.423], [-13.471, 4.661, 22.417], [-1.68, 1.506, 23.161], [-5.047, 1.543, 23.159], [-8.391, 1.543, 23.16], [-11.759, 1.506, 23.16], [-1.692, 3.905, 24.232], [-5.065, 3.916, 24.246], [-8.374, 3.916, 24.246], [-11.747, 3.904, 24.232], [-3.394, 0.028, 24.291], [-6.719, 0.038, 24.291], [-10.046, 0.028, 24.291], [-13.47, 0.012, 24.261], [-3.394, 2.417, 25.437], [-6.72, 2.368, 25.489], [-10.045, 2.417, 25.437], [-13.471, 2.407, 25.334], [-1.697, 5.608, 26.076], [-5.07, 5.558, 26.159], [-8.368, 5.558, 26.159], [-11.741, 5.608, 26.076]]}}, {"contact_face": "(110)", "contact_strains_percent": [0.7, -0.5], "area_angstrom2": 85.4, "formula": "Cd38Ge32Pd37Se18Te21", "electron_barrier_eV": 0.12, "hole_barrier_eV": 0.98, "interface_energy_J_per_m2": 0.63, "rough_electron_barriers_at_the_semiconductors_upper_and_lower_faces_from_the_field_in_its_middle_eV": [-0.05, 0.29], "k_mesh": [4, 2, 1], "largest_force_eV_per_angstrom": 0.118, "relaxation_settled": true, "thickest_mixed_layer_angstrom": 0.0, "contact_atoms": 69, "contact_atoms_over_3.6_angstrom_from_the_semiconductors": 46, "structure_from_the_learned_potential": {"lattice_angstrom": [[0.0, 6.324, 0.0], [-13.502, 0.0, 0.0], [-3.649, -3.126, 42.024]], "species": ["Pd", "Pd", "Pd", "Pd", "Ge", "Ge", "Ge", "Ge", "Pd", "Pd", "Pd", "Pd", "Ge", "Ge", "Ge", "Ge", "Pd", "Pd", "Pd", "Pd", "Te", "Cd", "Te", "Te", "Cd", "Se", "Cd", "Cd", "Se", "Cd", "Se", "Cd", "Te", "Te", "Te", "Cd", "Cd", "Se", "Cd", "Se", "Cd", "Se", "Cd", "Cd", "Te", "Cd", "Te", "Cd", "Te", "Se", "Cd", "Se", "Cd", "Se", "Cd", "Cd", "Te", "Cd", "Te", "Cd", "Te", "Se", "Cd", "Se", "Cd", "Se", "Cd", "Cd", "Te", "Cd", "Te", "Cd", "Te", "Se", "Cd", "Se", "Cd", "Se", "Cd", "Te", "Cd", "Cd", "Cd", "Te", "Te", "Cd", "Se", "Se", "Cd", "Se", "Cd", "Te", "Cd", "Cd", "Te", "Te", "Cd", "Pd", "Pd", "Pd", "Pd", "Pd", "Ge", "Ge", "Ge", "Ge", "Pd", "Pd", "Pd", "Pd", "Ge", "Ge", "Ge", "Ge", "Pd", "Pd", "Pd", "Pd", "Ge", "Ge", "Ge", "Ge", "Pd", "Pd", "Pd", "Pd", "Ge", "Ge", "Ge", "Ge", "Pd", "Pd", "Pd", "Pd", "Ge", "Ge", "Ge", "Ge", "Pd", "Pd", "Pd", "Pd", "Ge", "Ge", "Ge", "Ge"], "cartesian_positions_angstrom": [[-6.694, 0.059, -17.84], [-13.401, 0.02, -17.844], [-3.348, 3.169, -17.714], [-10.069, 3.197, -17.763], [-10.969, 0.762, -17.246], [-4.316, 0.756, -17.052], [-1.488, 1.672, -16.819], [-8.246, 1.717, -16.808], [-2.393, 5.629, -16.449], [-12.594, 2.478, -16.444], [-9.082, 5.669, -16.352], [-5.803, 2.543, -16.155], [0.021, 4.856, -15.764], [-6.672, 5.007, -15.657], [-10.79, 4.004, -15.434], [-3.934, 4.044, -15.241], [-1.655, 3.261, -14.978], [-8.36, 3.333, -14.903], [-11.621, 6.278, -14.936], [-4.766, -0.022, -14.655], [-6.652, 1.652, -13.544], [-8.789, 5.978, -13.561], [-10.72, 2.034, -13.548], [-2.568, 1.303, -13.441], [-0.263, 6.05, -13.241], [-4.518, 4.932, -11.442], [-2.525, 3.227, -11.296], [-6.613, 3.386, -11.218], [-8.954, 4.8, -11.18], [-11.248, 3.424, -11.088], [-0.121, 4.603, -11.068], [-4.5, 6.122, -9.076], [-6.7, 1.606, -9.038], [-11.275, 1.553, -9.007], [-2.31, 1.581, -9.008], [-0.072, 6.234, -8.925], [-8.957, 6.29, -8.932], [-9.002, 4.734, -6.747], [-11.261, 3.264, -6.754], [-4.517, 4.753, -6.756], [-6.743, 3.256, -6.761], [-0.019, 4.72, -6.719], [-2.289, 3.257, -6.755], [-9.002, 6.213, -4.5], [-11.252, 1.58, -4.5], [-4.501, 6.213, -4.5], [-6.751, 1.58, -4.5], [0.0, 6.213, -4.5], [-2.25, 1.58, -4.5], [-9.002, 4.744, -2.25], [-11.252, 3.273, -2.25], [-4.501, 4.744, -2.25], [-6.751, 3.273, -2.25], [0.0, 4.744, -2.25], [-2.25, 3.273, -2.25], [-9.002, 6.213, 0.0], [-11.252, 1.58, 0.0], [-4.501, 6.213, 0.0], [-6.751, 1.58, 0.0], [0.0, 6.213, 0.0], [-2.25, 1.58, 0.0], [-9.002, 4.744, 2.25], [-11.252, 3.273, 2.25], [-4.501, 4.744, 2.25], [-6.751, 3.273, 2.25], [0.0, 4.744, 2.25], [-2.25, 3.273, 2.25], [-9.002, 6.213, 4.5], [-11.252, 1.58, 4.5], [-4.501, 6.213, 4.5], [-6.751, 1.58, 4.5], [0.0, 6.213, 4.5], [-2.25, 1.58, 4.5], [-9.019, 4.773, 6.807], [-11.207, 3.208, 6.792], [-4.538, 4.704, 6.709], [-6.809, 3.243, 6.764], [0.058, 4.722, 6.733], [-2.231, 3.342, 6.675], [-2.22, 1.473, 8.781], [-4.557, 6.262, 8.87], [-13.398, 6.229, 8.936], [-9.031, 6.205, 9.091], [-6.795, 1.599, 9.074], [-11.221, 1.654, 9.167], [-2.163, 3.229, 10.89], [-4.464, 4.66, 11.026], [-13.524, 4.764, 11.194], [-6.776, 3.311, 11.293], [-9.002, 4.81, 11.413], [-11.291, 3.31, 11.491], [-2.482, 1.746, 13.256], [-4.112, 5.634, 13.408], [-0.798, 5.728, 13.574], [-6.916, 1.981, 13.843], [-10.859, 1.745, 13.879], [-8.718, 5.839, 13.917], [-13.449, 2.255, 14.043], [-8.997, 3.296, 15.263], [-2.263, 3.471, 15.235], [-5.869, -0.031, 15.326], [-12.36, 0.017, 15.406], [-13.348, 4.045, 15.704], [-6.612, 3.984, 15.836], [-3.93, 4.972, 16.124], [-10.612, 4.877, 16.186], [-11.53, 2.52, 16.742], [-8.282, 5.664, 16.782], [-4.785, 2.548, 16.849], [-1.478, 5.723, 16.752], [-2.376, 1.768, 17.089], [-9.095, 1.729, 17.241], [-6.401, 0.81, 17.658], [-13.15, 0.813, 17.654], [-0.542, 3.253, 18.11], [-7.294, 3.238, 18.238], [-3.953, 0.101, 18.21], [-10.707, 0.077, 18.228], [-4.829, 4.021, 18.802], [-11.578, 3.95, 18.767], [-2.07, 4.951, 19.098], [-8.844, 4.953, 19.2], [-2.987, 2.51, 19.616], [-9.724, 2.485, 19.7], [-13.121, 5.657, 19.729], [-6.4, 5.675, 19.777], [-0.527, 1.798, 20.211], [-7.296, 1.772, 20.315], [-4.529, 0.828, 20.644], [-11.274, 0.804, 20.666], [-5.435, 3.244, 21.23], [-12.159, 3.237, 21.212], [-2.079, 0.088, 21.177], [-8.825, 0.082, 21.313], [-2.958, 3.966, 21.727], [-9.698, 3.962, 21.794], [-0.238, 4.937, 22.168], [-6.996, 4.911, 22.247], [-1.108, 2.496, 22.686], [-7.863, 2.495, 22.834], [-11.293, 5.661, 22.746], [-4.525, 5.645, 22.722], [-12.181, 1.762, 23.275], [-5.433, 1.73, 23.284], [-2.686, 0.815, 23.614], [-9.461, 0.793, 23.777]]}, "structure_relaxed_in_r2scan": {"lattice_angstrom": [[0.0, 6.324, 0.0], [-13.502, 0.0, 0.0], [-3.634, -3.106, 42.017]], "species": ["Pd", "Pd", "Pd", "Pd", "Ge", "Ge", "Ge", "Ge", "Pd", "Pd", "Pd", "Pd", "Ge", "Ge", "Ge", "Ge", "Pd", "Pd", "Pd", "Pd", "Te", "Cd", "Te", "Te", "Cd", "Se", "Cd", "Cd", "Se", "Cd", "Se", "Cd", "Te", "Te", "Te", "Cd", "Cd", "Se", "Cd", "Se", "Cd", "Se", "Cd", "Cd", "Te", "Cd", "Te", "Cd", "Te", "Se", "Cd", "Se", "Cd", "Se", "Cd", "Cd", "Te", "Cd", "Te", "Cd", "Te", "Se", "Cd", "Se", "Cd", "Se", "Cd", "Cd", "Te", "Cd", "Te", "Cd", "Te", "Se", "Cd", "Se", "Cd", "Se", "Cd", "Te", "Cd", "Cd", "Cd", "Te", "Te", "Cd", "Se", "Se", "Cd", "Se", "Cd", "Te", "Cd", "Cd", "Te", "Te", "Cd", "Pd", "Pd", "Pd", "Pd", "Pd", "Ge", "Ge", "Ge", "Ge", "Pd", "Pd", "Pd", "Pd", "Ge", "Ge", "Ge", "Ge", "Pd", "Pd", "Pd", "Pd", "Ge", "Ge", "Ge", "Ge", "Pd", "Pd", "Pd", "Pd", "Ge", "Ge", "Ge", "Ge", "Pd", "Pd", "Pd", "Pd", "Ge", "Ge", "Ge", "Ge", "Pd", "Pd", "Pd", "Pd", "Ge", "Ge", "Ge", "Ge"], "cartesian_positions_angstrom": [[-6.67, 0.027, -17.815], [-13.355, -0.009, -17.769], [-3.357, 3.164, -17.723], [-10.086, 3.189, -17.803], [-10.928, 0.744, -17.301], [-4.281, 0.74, -17.098], [-1.459, 1.669, -16.839], [-8.235, 1.712, -16.838], [-2.357, 5.635, -16.398], [-12.558, 2.455, -16.381], [-9.035, 5.671, -16.339], [-5.806, 2.519, -16.16], [0.03, 4.805, -15.716], [-6.658, 4.984, -15.608], [-10.751, 4.036, -15.486], [-3.946, 4.054, -15.304], [-1.688, 3.234, -14.981], [-8.372, 3.305, -14.905], [-11.615, 6.284, -14.978], [-4.753, 0.003, -14.68], [-6.641, 1.658, -13.571], [-8.803, 5.961, -13.577], [-10.811, 2.081, -13.601], [-2.573, 1.306, -13.409], [-0.237, 6.069, -13.252], [-4.525, 4.937, -11.388], [-2.534, 3.233, -11.276], [-6.624, 3.396, -11.242], [-8.967, 4.805, -11.172], [-11.269, 3.446, -11.109], [-0.136, 4.624, -11.054], [-4.511, 6.127, -9.045], [-6.715, 1.614, -9.043], [-11.281, 1.563, -9.017], [-2.311, 1.585, -8.984], [-0.074, 6.233, -8.919], [-8.966, 6.286, -8.936], [-9.006, 4.74, -6.741], [-11.257, 3.267, -6.766], [-4.52, 4.749, -6.735], [-6.752, 3.263, -6.77], [-0.012, 4.724, -6.711], [-2.282, 3.278, -6.753], [-9.002, 6.213, -4.5], [-11.252, 1.58, -4.5], [-4.501, 6.213, -4.5], [-6.751, 1.58, -4.5], [0.0, 6.213, -4.5], [-2.25, 1.58, -4.5], [-9.002, 4.744, -2.25], [-11.252, 3.273, -2.25], [-4.501, 4.744, -2.25], [-6.751, 3.273, -2.25], [0.0, 4.744, -2.25], [-2.25, 3.273, -2.25], [-9.002, 6.213, 0.0], [-11.252, 1.58, 0.0], [-4.501, 6.213, 0.0], [-6.751, 1.58, 0.0], [0.0, 6.213, 0.0], [-2.25, 1.58, 0.0], [-9.002, 4.744, 2.25], [-11.252, 3.273, 2.25], [-4.501, 4.744, 2.25], [-6.751, 3.273, 2.25], [0.0, 4.744, 2.25], [-2.25, 3.273, 2.25], [-9.002, 6.213, 4.5], [-11.252, 1.58, 4.5], [-4.501, 6.213, 4.5], [-6.751, 1.58, 4.5], [0.0, 6.213, 4.5], [-2.25, 1.58, 4.5], [-9.013, 4.781, 6.799], [-11.207, 3.223, 6.797], [-4.538, 4.715, 6.708], [-6.807, 3.254, 6.771], [0.058, 4.733, 6.731], [-2.231, 3.354, 6.678], [-2.223, 1.498, 8.787], [-4.554, 6.277, 8.869], [-13.404, 6.244, 8.939], [-9.028, 6.206, 9.095], [-6.792, 1.616, 9.078], [-11.219, 1.668, 9.162], [-2.177, 3.278, 10.887], [-4.464, 4.702, 11.025], [-13.523, 4.786, 11.178], [-6.769, 3.337, 11.314], [-8.996, 4.826, 11.401], [-11.297, 3.322, 11.511], [-2.436, 1.778, 13.248], [-4.074, 5.632, 13.442], [-0.774, 5.746, 13.593], [-6.843, 2.016, 13.87], [-10.855, 1.744, 13.863], [-8.709, 5.816, 13.95], [-13.429, 2.241, 14.104], [-8.976, 3.272, 15.258], [-2.244, 3.452, 15.247], [-5.866, -0.031, 15.346], [-12.351, 0.004, 15.418], [-13.348, 4.068, 15.723], [-6.631, 4.003, 15.857], [-3.943, 4.922, 16.094], [-10.604, 4.848, 16.163], [-11.53, 2.496, 16.68], [-8.3, 5.657, 16.79], [-4.808, 2.53, 16.817], [-1.496, 5.727, 16.737], [-2.396, 1.756, 17.115], [-9.116, 1.724, 17.268], [-6.431, 0.801, 17.686], [-13.146, 0.817, 17.65], [-0.549, 3.239, 18.107], [-7.283, 3.23, 18.249], [-3.998, 0.08, 18.131], [-10.701, 0.046, 18.229], [-4.824, 4.004, 18.798], [-11.585, 3.922, 18.742], [-2.08, 4.966, 19.089], [-8.834, 4.937, 19.206], [-2.963, 2.501, 19.663], [-9.718, 2.475, 19.725], [-13.132, 5.642, 19.719], [-6.386, 5.663, 19.806], [-0.529, 1.763, 20.185], [-7.306, 1.745, 20.309], [-4.5, 0.8, 20.618], [-11.271, 0.779, 20.644], [-5.451, 3.221, 21.219], [-12.183, 3.211, 21.165], [-2.074, 0.049, 21.2], [-8.839, 0.042, 21.3], [-3.005, 3.961, 21.757], [-9.754, 3.952, 21.796], [-0.203, 4.924, 22.146], [-6.992, 4.911, 22.238], [-1.139, 2.497, 22.594], [-7.909, 2.502, 22.739], [-11.284, 5.672, 22.742], [-4.541, 5.65, 22.706], [-12.188, 1.793, 23.258], [-5.437, 1.767, 23.304], [-2.681, 0.81, 23.638], [-9.441, 0.796, 23.765]]}}], "notes_on_the_results": {"notes": ["at electron barriers under 0.14 eV the Fermi level is inside r²SCAN's own conduction band, whose electrons may hold the barrier up", "the search could add or remove atoms at the chemical potentials given, as if from a reservoir, and the interface energy includes what that gained; had the two crystals been their only source, with pure elements left over or the alloy's proportions shifted, the same cells would give 0.90 J/m², or less if those elements reacted in turn"]}, "run_times": ["structure search with the learned potential PET-MAD, 3 runs (146 to 214 atoms): 1,056 to 1,342 s each on 16 vCPUs (AMD EPYC).", "r²SCAN relaxation in our DFT code, 2 runs (166 to 214 atoms): 295 to 499 s each on 60 vCPUs (AMD EPYC, Intel Xeon).", "r²SCAN single point in our DFT code (214 atoms): 1,652 s on 60 vCPUs (Intel Xeon).", "r²SCAN single point in our DFT code, 2 runs (146 to 166 atoms): 133 to 136 s each on 60 vCPUs (Intel Xeon).", "r²SCAN relaxation in our DFT code (146 atoms): 387 s on 16 vCPUs (Intel Xeon)."]}